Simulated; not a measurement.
{"step": "Ti(NH)F3* → TiF3* + NH*", "face": "TiN(100)", "about": "Part of a network of reactions for the thermal atomic layer deposition of TiN on itself. The slab was cut from the crystal at rev-vdW-DF2's lattice (a = 4.230 Å), and is 6.4 Å thick, with its lowest 50% of atoms held and N and Ti outermost. In rev-vdW-DF2 it had the lowest surface energy of 6 endings with the film's own formula, of 6 low-index faces that aren't polar, each in its smallest cell. In rev-vdW-DF2's tests of this slab with Cl, CO and an adatom, a finer k-mesh than the energies' moved an energy of adsorption by up to 0.03 eV (1.4%), a wider cell (where the site was the same) by 0.010 eV (0.5%), and more held layers by 0.12 eV (6.2%), where the percentages are of those energies' mean size. Its low work function can bring the program's warning of density in the vacuum, but 7.5 Å more vacuum moved the energies of NH₃, NH₂ and Br by under 0.001 eV (0.1% of their binding). Vibrations are taken on a rigid slab, so by the reduced mass the stretch of a bond to one of its N, other than H's, can be a quarter or more too low.", "method": "Plane-wave PAW DFT in our DFT code. rev-vdW-DF2 made the structures and vibrations, from starts that learned potentials proposed, and r²SCAN+rVV10, optB88-vdW and RPBE are single points on those structures. optB88-vdW is close kin to rev-vdW-DF2, so their agreement shows little, and RPBE has no dispersion, so it binds large fragments too weakly. A star marks what is adsorbed. Each fragment is alone in its cell on a clean face, where a film that grows is crowded and rough. Energies are electronic, with no zero-point energy unless they say so. The slab is Ti48N48, with its lowest 48 atoms held, in a cell of 1.07 nm² by 22.5 Å, with a dipole correction. Its k-mesh is 2×2 shifted for structures and 3×3 for energies, which are extrapolated from a Gaussian smearing of 0.2 eV. Each energy had a search for lower electronic states. rev-vdW-DF2's also tested for a magnet, and the other methods have spin only where it found one. Wavenumbers are with the slab held still, so by the reduced mass the stretch of a bond to one of its atoms is too low, by up to about half where that atom is much the lighter. Reactants and products are each at their lowest found, and apart, from runs that aren't among those timed here. Atoms count as bonded within 1.22 times the sum of their covalent radii plus 0.1 Å, and hollows of different stacking aren't told apart.", "search": "The learned potential PET-MAD began 18 scans and 40 guesses with the bonds half made, and refined the lowest, which it also tried at 24 other places. Another learned potential climbed from 32 copies of the lowest tops. DFT tried 3 of the lowest paths, and a lower one may exist. Moves between sites and conformers are taken to be faster than the step. One calculator jumped between all these structures, which is the likely cause of any warning on its trajectory's energy.", "known_errors": ["Against 15 barriers of small molecules on Ru, Rh, Ir and NiAl, derived from measurements (three are those of functionals that match molecular beams, one of them RPBE), the mean absolute error was 0.41 eV (46% of the mean size) in rev-vdW-DF2, 0.50 (55%) in r²SCAN+rVV10, 0.35 (39%) in optB88-vdW and 0.16 (18%) in RPBE. On average rev-vdW-DF2 put the 7 from the gas 0.56 eV (77%) too low, the 5 splittings on the surface 0.29 eV (31%) too low and the 3 recombinations 0.28 eV (22%) too high. In rev-vdW-DF2, 29 differences between them of over 0.2 eV (0.87 on average) were 58% off, and 86% had the right sign. So rev-vdW-DF2 missed our pass mark (0.2 eV and 25%, with differences under 50% off and 85% right in sign). RPBE met it. Trends between faces are barely tested. No measured case had a halogen, a precursor or a large ligand, or was on Mo or a silicide.", "In all 26 whole reactions that were checked against tabulated enthalpies (of metal halides, carbonyls and RuO₄), all four methods put the way from the gaseous precursor to the film too far uphill, by a mean 1.6 to 1.9 eV a molecule (47% to 57% of the mean size). Their spread doesn't show this error, and how it's shared among the steps is unknown.", "A random 162 steps were searched again on PET-MAD alone, about three times as hard and from another seed. In rev-vdW-DF2 its top was over 0.1 eV lower (about 14% of a typical barrier) in 24, and that much higher in 11. Only 10 of the lower ones were converged saddles that lead to the products, and those were at most 0.5 eV lower.", "As a test of the program alone, VASP made r²SCAN+rVV10 single points on the same structures for 1099 steps of smaller fragments without spin. Its barriers differed from our DFT code's by a mean 0.004 eV (0.6% of their mean size), and by at most 0.03."], "outcome": "The top is a saddle that was converged on DFT's forces, with a negative curvature along its mode. DFT relaxations from its two sides gave the structures before and after it. Those could stop at 0.05 eV/Å, so either may be a shelf and no true minimum.", "top_above_the_reactants_eV": {"rev-vdW-DF2": 2.65, "r²SCAN+rVV10": 2.85, "optB88-vdW": 2.62, "RPBE": 2.49, "range": "0.36 eV, 14% of their mean size (0.23 eV without RPBE)"}, "reaction_energy_eV": {"rev-vdW-DF2": 2.07, "r²SCAN+rVV10": 2.24, "optB88-vdW": 2.02, "RPBE": 1.74, "range": "0.50 eV, 25% of their mean size (0.22 eV without RPBE)", "signs": "agree"}, "rates": {"about": "By transition-state theory, at kT/h over the highest in free energy of the top and the two sides, with no tunnelling, diffusion or count of equivalent paths. Where two fragments meet, a constant is per site, and is to be multiplied by both coverages. The adsorbate's atoms vibrate harmonically on a rigid slab, with imaginary modes and those under 50 cm⁻¹ raised to that, which understates the entropy of what is loosely bound.", "°C": [200, 300, 400], "forward": {"rev-vdW-DF2_zero_point_change_to_the_top_eV": -0.05, "rev-vdW-DF2_prefactor_over_the_top_at_300_°C_per_s": "3.5e+13", "log10_rate_constant_per_s": {"rev-vdW-DF2": [-14.3, -9.4, -5.9], "r²SCAN+rVV10": [-16.4, -11.1, -7.4], "optB88-vdW": [-13.9, -9.1, -5.7], "RPBE": [-12.6, -8.0, -4.7], "range": [3.8, 3.1, 2.7], "range_without_RPBE": [2.5, 2.0, 1.7]}}, "backward": {"rev-vdW-DF2_zero_point_change_to_the_top_eV": -0.02, "rev-vdW-DF2_prefactor_over_the_top_at_300_°C_per_s": "3.2e+12", "log10_rate_constant_per_s": {"rev-vdW-DF2": [6.6, 7.6, 8.3], "r²SCAN+rVV10": [6.3, 7.4, 8.1], "optB88-vdW": [6.4, 7.5, 8.2], "RPBE": [4.7, 6.1, 7.1], "range": [1.9, 1.5, 1.2], "range_without_RPBE": [0.3, 0.2, 0.2]}}}, "in_rev-vdW-DF2": {"apart": {"Ti(NH)F3*": "Ti to 1 N and 4 Ti; F to 1 Ti (×3); N to 1 Ti", "TiF3*": "Ti to 1 N and 4 Ti; F to 1 Ti (×3)", "NH*": "N to 1 Ti"}, "along_the_path": {"before": {"eV_against_the_top_on_the_structures_mesh": -2.71, "parting_Ti1–N5_Å": 1.84, "bonded": "Ti to 1 N and 4 Ti; F to 1 Ti (×3); N to 1 Ti"}, "top": {"eV_against_the_top_on_the_structures_mesh": 0.0, "parting_Ti1–N5_Å": 3.96, "bonded": "Ti to 1 N and 4 Ti; F to 1 Ti (×3); N to 2 Ti"}, "after": {"eV_against_the_top_on_the_structures_mesh": -0.53, "parting_Ti1–N5_Å": 5.09, "bonded": "Ti to 1 N and 4 Ti; F to 1 Ti (×3); N to 1 Ti"}}, "at_the_top": {"bonds_to_the_slab_Å": {"Ti1–N(s)": [1.92], "Ti1–Ti(s)": [2.7, 2.94, 2.99, 3.25], "F2–Ti(s)": [2.26], "F3–Ti(s)": [2.19], "F4–Ti(s)": [2.17], "N5–Ti(s)": [1.84, 2.52]}, "own_bonds_Å": {"Ti1–F2": 1.9, "Ti1–F3": 1.91, "Ti1–F4": 1.89, "N5–H6": 1.03}, "bader_charge_e": -1.22, "bader_charges_e": {"Ti1": 1.84, "F2": -0.74, "F3": -0.73, "F4": -0.71, "N5": -1.2, "H6": 0.32}, "work_function_eV": {"clean": 3.17, "with_it": 3.83}, "d_band_centre_of_the_bonded_atoms_when_clean_eV": 0.79, "largest_move_of_a_slab_atom_Å": 0.46, "wavenumbers_cm-1": "136i 81 114 133 151 175 196 220 239 240 334 416 489 545 563 569 611 3342", "structure_Å": "Ti1 0.00 0.00 1.92; F2 0.07 1.89 2.18; F3 0.71 -1.76 2.11; F4 -1.85 -0.33 2.12; N5 3.93 -0.48 1.81; H6 4.24 0.23 2.50; Ti(s) -0.09 2.25 -0.04; Ti(s) 2.54 0.51 -0.04; Ti(s) -1.83 -0.31 -0.04; Ti(s) 0.73 -2.05 -0.06; N(s) 0.35 0.10 0.03; Ti(s) 4.79 -1.07 0.30"}}, "run_times": ["a search for a fragment's poses with the learned potential PET-MAD (102 atoms): 417 s on 16 vCPUs (Intel Xeon).", "a search for a step's saddles with the learned potential PET-MAD (102 atoms): 1,512 s on 16 vCPUs (AMD EPYC).", "rev-vdW-DF2 search for a saddle and its ends in our DFT code, with the learned potential PET-MAD choosing the steps (102 atoms): 1,057 s on 16 vCPUs (Intel Xeon).", "rev-vdW-DF2 relaxation of a slab in our DFT code (96 atoms): 72 s on 16 vCPUs (Intel Xeon).", "rev-vdW-DF2 single point on a slab in our DFT code, with a search for lower electronic states, 3 runs (96 to 102 atoms): 50 to 1,050 s each on 16 vCPUs (AMD EPYC, Intel Xeon).", "r²SCAN+rVV10 single point on a slab in our DFT code, with a search for lower electronic states, 2 runs (96 to 102 atoms): 131 to 255 s each on 16 vCPUs (AMD EPYC).", "optB88-vdW single point on a slab in our DFT code, with a search for lower electronic states, 2 runs (96 to 102 atoms): 105 to 122 s each on 16 vCPUs (Intel Xeon).", "RPBE single point on a slab in our DFT code, with a search for lower electronic states, 2 runs (96 to 102 atoms): 40 to 47 s each on 16 vCPUs (AMD EPYC, Intel Xeon).", "searches for saddles and their ends with a learned potential, and not DFT (102 atoms): 23 s on one shared H100.", "rev-vdW-DF2 force constants of an adsorbate by finite differences in our DFT code (102 atoms): 533 s on 16 vCPUs (AMD EPYC)."]}